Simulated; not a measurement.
{"formula": "YMnCoSi2", "space_group": "I-4m2", "property": "optical response and colour of a metal", "method": {"name": "r²SCAN", "program": "dft", "known_error": "In our tests on 21 metals, its reflectance near 633 nm missed the measured one by 4 percentage points in the median, but by 19 to 28 in copper, TiN and AuAl₂, and in an earlier test by 38 in VN."}, "notes": ["The spectrum is that of independent particles, without local fields or spin–orbit coupling. The free electrons' damping isn't calculated, but taken as 0.1 eV. The transitions between bands are smeared by 0.1 eV, and their lifetimes, which would smooth peaks and dips, are left out.", "A reflectance is a flat surface's at normal incidence, and the colour is that of its mirror reflection in daylight. They and ε are means over polarisations. The film is free-standing and has that mean ε, and the sunlight is AM1.5G. The sphere is far smaller than the wavelength, and a value for a range is a mean over photon energy. The dip is the lowest clear local minimum from 390 to 750 nm, and its place is only rough.", "These are the figures of the magnetic order that is given, and can change much with that order. The plasma energy and colour can be far off if the moments are false.", "The lowest plasmon is taken as the first energy at which ε₁ rises through zero with an ε₂ under 2, or under 5 if that zero is sharp. The strongest peak of energy loss can lie far higher. Over 8 eV ε₁ often grazes zero, so the plasmon can be many eV wide, and another zero could have counted. Its energy hasn't been tested against measurement.", "The remaining notes are on the crystal's structure and ground state.", "r²SCAN puts the magnetic metals Cr, Fe and Co too low in energy beside many of their compounds, so one that has been made can seem unstable, most of all where that element is among its competing phases.", "r²SCAN can give a metal moments that are too large, or that the real one lacks, and can choose the wrong order."], "caution": "The crystal's structure or ground state is in some doubt; see the notes after the results.", "values": {"unscreened_plasma_energy_of_free_electrons_eV": 3.19, "least_unscreened_plasma_energy_over_polarisations_eV": 2.83, "polarisation_of_plasmon_and_onset": "along c", "lowest_plasmon_eV": 17.01, "interband_onset_eV": null, "reflectance_percent": {"450 nm": 45, "550 nm": 45, "633 nm": 45, "650 nm": 45}, "permittivity_at_633_nm": {"ε1": 4.4, "ε2": 15}, "dip_in_reflectance": {"wavelength_nm": 400, "reflectance_percent": 43}, "interband_ε2": {"0.5 eV": 34, "0.75 eV": 28, "1 eV": 36, "1.25 eV": 29, "1.5 eV": 20, "2 eV": 15, "3 eV": 13, "5 eV": 7.6}, "colour_CIELAB": {"L*": 73, "a*": 1, "b*": 0, "C*": 1}, "sunlight_absorbed_by_an_opaque_piece_percent": 48, "daylight_through_a_10_nm_film_percent": 29, "width_of_hyperbolic_range_eV": 0.0, "absorption_of_a_small_sphere_in_water_um2_per_um3": {"400 to 700 nm": 15, "700 to 1350 nm": 6.0}, "mean_interband_ε2_from_800_to_2500_nm": 29}, "structure": {"cell": {"a": 3.889, "c": 10.178}, "sites": [["Y", "2a", 0, 0, 0], ["Mn", "2c", 0, 0.5, 0.25], ["Co", "2d", 0, 0.5, 0.75], ["Si", "4e", 0, 0, 0.3813]], "relaxed_in": "r²SCAN", "starting_structure": "a calculated one from the Open Quantum Materials Database"}, "ground_state": {"method": "r²SCAN", "program": "dft", "energy_above_hull_meV_per_atom": 22, "magnetic_order": "ferromagnetic", "kind_of_order_is_decided_in_this_method": false}, "notes_on_the_results": {"notes": ["The free electrons' plasma energy is 3.19 eV (2.8 across c and 3.8 along c). The plasmon is given for light polarised along c, where the crystal conducts best. That polarisation's ε₁ first rises through zero at 0.92 eV, but with an ε₂ of 27 that is too damped to count as a plasmon. The lowest zero that is sharp, or has little loss, is the plasmon at 17.01 eV.", "Up to 8 eV, the mean ε₂ of the transitions between bands has a local peak of 36 at 1.0 eV. For light polarised along c, the ε₂ of the transitions between bands is already over 1 at 0.3 eV, the lowest energy that is looked at, so no onset is given. A clear window, in which it stays under 1 just above the plasmon, is looked for only where the plasmon lies under 5 eV.", "At 633 nm, depending on the polarisation, it reflects 46% across c and 43% along c, a contrast of 3 points.", "The absorption of a small sphere of it in water has no strong, clear peak between 0.5 and 5 eV, but rises to 51 μm² per μm³ by 5 eV. The sphere's plasmon needs ε₁ near −3.5 and a small ε₂.", "From 4.33 eV to 4.85 eV, ε₁ is negative for one polarisation and positive for another, and that is the widest of several such stretches. But to count as hyperbolic it has to be larger in size than ε₂ in both, and no such range is 0.05 eV wide. Within that stretch it comes nearest at 4.56 eV, where ε is 1.6 + 7.7i across c and −1.5 + 8.7i along c.", "The remaining notes are on the crystal's structure and ground state.", "The magnetic order is undecided, since the lowest states are too close to rank with confidence."]}, "run_times": {"this_property": ["r²SCAN single point with independent-particle optics (5 atoms, 1,176 k-points, 67 bands, k·p interpolation between the k-points, spin-polarised): 96 s on 4 vCPUs (AMD EPYC)."]}}